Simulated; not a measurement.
{"formula": "Hf2MoCr3", "space_group": "R-3m", "property": "orbital make-up of the electronic states", "method": {"name": "r²SCAN, with Löwdin's projections of the states", "program": "our DFT code", "known_error": "In our tests on 61 crystals, our DFT code and VASP agreed within 0.05 eV on a centre and 1 point on a share nine times in ten, but another choice of orbitals often changes a share by 10 to 60% of itself, and typically moves a centre by 0.1 eV, or by 0.3 for an early metal's d and 0.7 for a metal's p."}, "notes": ["Our DFT code projects the states on free atoms' orbitals, made orthogonal by Löwdin's method, and our own script averages over energy, so counts and shares are approximate.", "A shell's centre is the mean energy of the middle 80% of its filled states, over all its element's atoms, and its marks are the means around their 10% and 90% points. Its count includes its share of the bonds, so a formally empty shell has one too.", "Energies are from the Fermi level, and states are counted down to −17 eV. A shell may have gaps between its marks, so its centre is a mean and needn't be a level. Weight in a distant band can pull a mark far out, and the centre too.", "Densities of states are of both spins, and are converged to about 5%, except beside narrow peaks and in dips. Those at the Fermi level are averaged over about 0.1 eV, so beside a steep edge they take in its tail.", "The rest of the states lies in shells that aren't named, such as most elements' outer s, or in no orbital, as between the atoms. Most metals' empty p shells aren't projected on, so their neighbours' counts and shares take in part of that weight.", "These states are calculated without spin–orbit coupling, which would split Hf 5d.", "The remaining notes are on the crystal's structure and ground state.", "r²SCAN puts the magnetic metals Cr, Fe and Co too low in energy beside many of their compounds, so one that has been made can seem unstable, most of all where that element is among its competing phases.", "r²SCAN can give a metal moments that are too large, or that the real one lacks, and can choose the wrong order."], "caution": "The crystal's structure or ground state is in some doubt; see the notes after the results.", "values": {"filled_shells": {"Hf 5d": {"electrons_per_atom": 3.0, "centre_eV": -1.76, "lower_mark_eV": -3.8, "upper_mark_eV": -0.4}, "Mo 4d": {"electrons_per_atom": 5.4, "centre_eV": -2.27, "lower_mark_eV": -3.9, "upper_mark_eV": -0.8}, "Cr 3d": {"electrons_per_atom": 5.1, "centre_eV": -1.76, "lower_mark_eV": -3.4, "upper_mark_eV": -0.6}}, "states_at_the_fermi_level_per_eV_per_atom": 0.56, "mean_states_per_eV_per_atom_in_ranges_from_the_fermi_level": {"−1.5 to 0 eV": 1.34, "−0.3 to 0 eV": 0.62, "0 to 0.3 eV": 0.56, "0 to 1.5 eV": 0.99}, "shares_at_the_fermi_level_percent": {"Cr 3d": 53, "Hf 5d": 26, "Mo 4d": 10, "the rest": 11}, "states_at_the_fermi_level_per_eV_per_atom_of_its_element": {"Hf 5d": 0.44, "Mo 4d": 0.35, "Cr 3d": 0.6}}, "structure": {"cell": {"a": 5.129, "c": 12.561}, "sites": [["Hf", "6c", 0, 0, 0.3756], ["Mo", "3a", 0, 0, 0], ["Cr", "9d", 0.5, 0, 0.5]], "relaxed_in": "r²SCAN", "starting_structure": "a calculated one from the Alexandria database"}, "ground_state": {"method": "r²SCAN", "program": "our DFT code", "energy_above_hull_meV_per_atom": 83, "magnetic_order": "antiferromagnetic"}, "notes_on_the_results": {"notes": ["Within 1.5 eV of the Fermi level the density of states, per eV and atom and averaged over about 0.1 eV, is highest (1.70) at −1.00 eV. It stays above half of that from −2.33 to −0.28 eV, which reaches beyond those 1.5 eV. Within 1.5 eV of the Fermi level it is lowest (0.54) at +0.10 eV.", "The remaining notes are on the crystal's structure and ground state.", "In its magnetic order, a distortion strains the crystal by up to 1.8% and shifts atoms by up to 0.01 Å, which is averaged out in the structure that is given."]}, "run_times": {"this_property": ["Our DFT code, r²SCAN single point with density of states (12 atoms, 245 k-points, 1,521-point k-mesh for the density of states, spin-polarised): 2.9 min on 16 vCPUs (AMD EPYC)."]}}